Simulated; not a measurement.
{"formula": "Nb5Ge3", "space_group": "I4/mcm", "property": "relaxed structure and ground state", "method": {"name": "r²SCAN-L", "program": "VASP 6.6.1", "in_general": "The crystal is relaxed with density functional theory in VASP, a plane-wave PAW code, using r²SCAN-L, a meta-GGA functional that takes the density's Laplacian in place of the orbitals' kinetic energy, with spin. DFT starts from a learned potential's guess (PET-MAD or PET-OMat) where that lies near the starting structure, and from the starting structure too where the guess goes far. A few collinear magnetic orders are tried wherever a moment survives, and the relaxation keeps the starting symmetry unless such an order lowers it. All this is at 0 K, for perfectly ordered crystals, without zero-point energy, spin–orbit coupling, a Hubbard U or long-range dispersion forces. VASP gives the energies, forces and stresses, and our own optimiser moves the atoms and the cell, with the stress corrected for the finite cutoff. With moments it converges badly in VASP at these settings. In our tests on 16 small magnets a tenth of its runs failed, and only four crystals had a result after four or more hours on 16 CPUs. Four elements that it doesn't take here converged in it to energies that seem too low by over 0.1 eV per atom, and a compound could do the same.", "caveats": ["In our tests this functional took one or more elements, which it isn't run on, to energies that seem too low by over 0.1 eV per atom. A compound could do the same."]}, "values": {"volume_Å3_per_atom": 16.72, "density_g_per_cm3": 8.47, "formation_energy_eV_per_atom": -0.478, "band_gap_eV": 0.0, "magnetic_order": "none"}, "structure": {"cell": {"a": 10.195, "c": 5.149}, "sites": [["Nb", "4b", 0, 0.5, 0.25], ["Nb", "16k", 0.0757, 0.2225, 0], ["Ge", "4a", 0, 0, 0.25], ["Ge", "8h", 0.1654, 0.6654, 0]], "relaxed_in": "r²SCAN-L", "starting_structure": "a calculated one from the Materials Project", "before_relaxation": {"space_group": "I4/mcm", "cell": {"a": 10.213, "c": 5.162}, "sites": [["Nb", "4b", 0, 0.5, 0.25], ["Nb", "16k", 0.0757, 0.2223, 0], ["Ge", "4a", 0, 0, 0.25], ["Ge", "8h", 0.1652, 0.6652, 0]]}}, "notes_on_the_results": {"notes": ["Relaxed Nb₅Ge₃: space group I4/mcm, 16 atoms in the primitive cell, 16.72 Å³ per atom, 8.47 g/cm³", "Neighbours: Nb1 has 10 Nb (2 at 2.57 and 8 at 3.20 Å) and 4 Ge at 2.71 Å. Nb2 has 6 Ge at 2.70 to 2.96 Å and 9 Nb at 2.91 to 3.39 Å. Ge1 has 2 Ge at 2.57 Å and 8 Nb at 2.72 Å. Ge2 has 10 Nb (2 at 2.70, 4 at 2.71 and 4 at 2.96 Å).", "Formation energy: −0.478 eV per atom, from bcc Nb (space group Im-3m) and Ge (space group Fd-3m).", "Magnetism: no moments. No lower state came from starting with parallel spins.", "Band gap (r²SCAN-L): none, so it is a metal. The density of states at the Fermi level, averaged over about 0.1 eV, is 0.48 per eV per atom."]}, "run_times": {"this_calculation": ["VASP, r²SCAN-L single point, 2 runs (16 atoms, light settings): 4.5 min (81 k-points) and 18 min (24 k-points, spin-polarised) on 4 vCPUs.", "VASP, r²SCAN-L single point, 2 runs (16 atoms): 3.8 min (81 k-points, spin-polarised, light settings) and 9.7 min (160 k-points) on 16 vCPUs.", "The learned potential PET-OMat, finite-difference Hessian to precondition DFT's relaxation, 2 runs (16 atoms): 9 to 12 s each on 4 vCPUs (AMD EPYC).", "VASP, r²SCAN-L relaxation, 2 runs (16 atoms, 3 steps): 6.2 min (81 k-points) and 9.9 min (160 k-points) on 16 vCPUs (Intel Xeon).", "VASP, r²SCAN-L single point with band energies (16 atoms, 160 k-points, bands at 72 k-points): 8.7 min on 16 vCPUs (Intel Xeon).", "Together these used 12 vCPU-hours."]}}